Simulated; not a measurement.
{"fragment": "cyclo[CCCHCHCH]", "formula": "C5H3", "face": "PtSi(011)", "about": "Part of a network of reactions for the thermal atomic layer deposition of PtSi on itself. The slab was cut from the crystal at rev-vdW-DF2's lattice (a = 5.657, b = 3.626, c = 5.967 Å), and is 8.2 Å thick, with its lowest 50% of atoms held and Si outermost. In rev-vdW-DF2 it had the lowest surface energy of 37 endings of 9 low-index faces that aren't polar, each in its smallest cell, at chemical potentials midway between those of the film's equilibria with its two neighbouring solids. In rev-vdW-DF2's tests of this slab with Cl, CO and an adatom, a finer k-mesh than the energies' moved an energy of adsorption by up to 0.02 eV (1.4%), and more held layers by 0.11 eV (9.7%), where the percentages are of those energies' mean size.", "method": "Plane-wave PAW DFT. rev-vdW-DF2 made the structures and vibrations, from starts that learned potentials proposed, and r²SCAN+rVV10, optB88-vdW and RPBE are single points on those structures. optB88-vdW is close kin to rev-vdW-DF2, so their agreement shows little, and RPBE has no dispersion, so it binds large fragments too weakly. A star marks what is adsorbed. Each fragment is alone in its cell on a clean face, where a film that grows is crowded and rough. Energies are electronic, with no zero-point energy unless they say so. The slab is Pt48Si48, with its lowest 48 atoms held, in a cell of 1.58 nm² by 25 Å, with a dipole correction. Its k-mesh is 2×2 shifted for structures and 2×2 shifted for energies, which are extrapolated from a Gaussian smearing of 0.2 eV. Each energy had a search for lower electronic states. rev-vdW-DF2's also tested for a magnet, and the other methods have spin only where it found one. Free molecules and solids were relaxed in rev-vdW-DF2 too, in cells and meshes of their own, and each method has one cutoff for them and the slab. Atoms count as bonded within 1.22 times the sum of their covalent radii plus 0.1 Å, and hollows of different stacking aren't told apart. Wavenumbers are with the slab held still, so by the reduced mass the stretch of a bond to one of its atoms is too low, by up to about half where that atom is much the lighter.", "search": "The learned potential PET-MAD relaxed 112 starts, which were made by docking it at random sites. It then tried 96 changes to the lowest. Another learned potential relaxed 144 more starts. DFT relaxed 3 of the proposed structures.", "known_errors": ["Against 9 binding energies of H, O and small molecules on Ru, Rh and Ir, derived from measurements, the mean absolute error was 0.33 eV (29% of the mean size) in rev-vdW-DF2, 0.49 (43%) in r²SCAN+rVV10, 0.33 (29%) in optB88-vdW and 0.29 (25%) in RPBE. In rev-vdW-DF2, all of them were too strong. RPBE's error is mostly that of NH₃ and two alkanes, which it binds too weakly or not at all. In rev-vdW-DF2, 7 differences between them of over 0.2 eV (0.61 on average) were 25% off, and 100% had the right sign. So rev-vdW-DF2 missed our pass mark (0.2 eV and 25%, with differences under 50% off and 85% right in sign). Trends between faces are barely tested. No measured case had a halogen, a precursor or a large ligand, or was on Mo or a compound.", "A random 75 early fragments were searched again, about three times as hard and from another seed. In rev-vdW-DF2 that found a state over 0.1 eV lower (3% of a mean formation energy) in 6 of them, by at most 0.8 eV. The larger ones among them had had about 50 to 65 starts on PET-MAD, where later ones have 112."], "first_starts_that_became_something_else_on_PET-MAD": {"[C]1[C]2[CH][CH][CH]12*": 2}, "formation_energy_eV": {"reaction": "5 CH4(g) → cyclo[CCCHCHCH]* + 8.5 H2(g)", "rev-vdW-DF2": 6.05, "r²SCAN+rVV10": 6.65, "optB88-vdW": 5.99, "RPBE": 7.08, "range": "1.09 eV, 17% of their mean size (0.66 eV without RPBE)", "signs": "agree"}, "in_rev-vdW-DF2": {"bonded": "C to 1 Si (×2)", "bonds_to_the_slab_Å": {"C1–Si(s)": [1.83], "C2–Si(s)": [1.83]}, "own_bonds_Å": {"C1–C2": 1.52, "C2–C3": 1.4, "C3–H4": 1.09, "C3–C5": 1.42, "C5–H6": 1.09, "C1–C7": 1.4, "C5–C7": 1.41, "C7–H8": 1.09}, "bader_charge_e": -1.56, "bader_charges_e": {"C1": -0.79, "C2": -0.8, "C3": -0.03, "H4": 0.04, "C5": -0.03, "H6": 0.04, "C7": -0.03, "H8": 0.03}, "work_function_eV": {"clean": 5.07, "with_it": 4.98}, "largest_move_of_a_slab_atom_Å": 0.18, "structure_Å": "C1 0.00 0.00 1.53; C2 0.41 1.47 1.49; C3 0.04 2.00 2.73; H4 0.18 3.04 3.03; C5 -0.53 0.98 3.52; H6 -0.88 1.10 4.54; C7 -0.56 -0.23 2.79; H8 -0.95 -1.18 3.15; Si(s) 0.00 -0.94 -0.05; Si(s) 1.13 2.16 -0.04"}, "run_times": ["a search for a fragment's poses with the learned potential PET-MAD (104 atoms): 634 s on 16 vCPUs (AMD EPYC).", "relaxations with a learned potential, and not DFT (104 atoms): 17 s on one shared H100.", "rev-vdW-DF2 relaxation of a slab, 4 runs (96 to 104 atoms): 43 to 709 s each on 16 vCPUs (AMD EPYC, Intel Xeon).", "rev-vdW-DF2 single point on a slab, with a search for lower electronic states, 3 runs (96 to 104 atoms): 25 to 566 s each on 16 vCPUs (AMD EPYC, Intel Xeon).", "r²SCAN+rVV10 single point on a slab, with a search for lower electronic states, 2 runs (96 to 104 atoms): 137 to 471 s each on 16 vCPUs (AMD EPYC, Intel Xeon).", "optB88-vdW single point on a slab, with a search for lower electronic states, 2 runs (96 to 104 atoms): 36 to 42 s each on 16 vCPUs (AMD EPYC).", "RPBE single point on a slab, with a search for lower electronic states, 2 runs (96 to 104 atoms): 25 to 76 s each on 16 vCPUs (AMD EPYC, Intel Xeon).", "rev-vdW-DF2 force constants of an adsorbate by finite differences in the DFT code, 2 runs (104 atoms): 1,826 to 1,864 s each on 16 vCPUs (AMD EPYC, Intel Xeon)."]}